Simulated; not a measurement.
{"formula": "ScZrPdPt", "space_group": "F-43m", "property": "relaxed structure and formation energy", "method": {"name": "r²SCAN", "program": "dft", "known_error": "On alloys and other crystals with few anions or none in our tests, it missed measured formation enthalpies by 0.05 eV per atom and volumes by 1.5% on average. Its competing phases and elements may have used any of our builds. Put on one zero, their energies agreed within 0.13 meV per atom in nine of ten, but about one magnetic run in fifty ended in another state."}, "notes": ["A learned potential took the relaxation's first steps, and DFT finished it. No distortion of lower symmetry was looked for, except any that an order of spins or orbitals brings, so the crystal may be unstable against one.", "The values with spin–orbit coupling rest on a further run, with no atom moved. All the others leave it out.", "The hull is built from a list of measured and predicted phases of these elements, in the same method. Most of those were relaxed by a learned potential and then loosely by DFT, which in a few left the potential's cell as it was.", "In our tests the cohesive energies of 22 transition metals missed by 0.4 eV per atom on average, and a compound carries its elements' errors in proportion.", "The states at the Fermi level are averaged over about 0.1 eV.", "Our list of phases has no other structure of this formula, so none was compared."], "structure": {"cell": {"a": 6.63}, "sites": [["Sc", "4a", 0, 0, 0], ["Zr", "4b", 0.5, 0.5, 0.5], ["Pd", "4c", 0.25, 0.25, 0.25], ["Pt", "4d", 0.75, 0.75, 0.75]], "relaxed_in": "r²SCAN", "before_relaxation": {"source": "a calculated one from the Alexandria database", "space_group": "F-43m", "cell": {"a": 6.658}, "sites": [["Sc", "4a", 0, 0, 0], ["Zr", "4b", 0.5, 0.5, 0.5], ["Pd", "4c", 0.25, 0.25, 0.25], ["Pt", "4d", 0.75, 0.75, 0.75]]}}, "values": {"formation_energy_eV_per_atom": -0.966, "energy_above_hull_meV_per_atom": 91, "cohesive_energy_eV_per_atom": 5.84, "band_gap_eV": 0.0, "states_at_fermi_level_per_eV_per_atom": 0.81, "unenhanced_sommerfeld_coefficient_mJ_per_K2_per_mol_of_atoms": 1.9, "density_g_per_cm3": 9.97, "volume_Å3_per_atom": 18.22, "magnetic_order": "none", "formation_energy_with_spin_orbit_eV_per_atom": -0.96, "band_gap_with_spin_orbit_eV": 0.0, "states_at_fermi_level_with_spin_orbit_per_eV_per_atom": 0.84, "dimensions_of_bonding": 3, "is_polar": false, "nearest_neighbours_Å": {"Sc–Pd": 2.87, "Sc–Pt": 2.87, "Zr–Pd": 2.87}, "neighbours": {"Sc": "4 Pd at 2.87 Å, 4 Pt at 2.87 Å and 6 Zr at 3.32 Å", "Zr": "4 Pd at 2.87 Å, 4 Pt at 2.87 Å and 6 Sc at 3.32 Å", "Pd": "4 Sc at 2.87 Å, 4 Zr at 2.87 Å and 6 Pt at 3.32 Å", "Pt": "4 Sc at 2.87 Å, 4 Zr at 2.87 Å and 6 Pd at 3.32 Å"}, "lowest_mixture_of_other_formulas": [{"formula": "ScPd", "space_group": "Pm-3m", "share_of_atoms": 0.5, "formation_energy_eV_per_atom": -0.908, "structure_is_from": "the Materials Project"}, {"formula": "ZrPt", "space_group": "Cmcm", "share_of_atoms": 0.5, "formation_energy_eV_per_atom": -1.207, "structure_is_from": "the Materials Project"}], "energy_above_that_mixture_meV_per_atom": 91}, "notes_on_the_results": {"notes": ["The formation energy is relative to hcp Sc (ferromagnetic in r²SCAN, unlike the real metal; the moments lower that metal by about 40 meV per Sc atom), ω-Zr (lower in r²SCAN than its usual form), fcc Pd (ferromagnetic in r²SCAN, unlike the real metal; the moments lower that metal by about 10 meV per Pd atom) and fcc Pt.", "No lower state came from starting with parallel or opposed spins."]}, "run_times": {"relaxation_and_ground_state": ["The learned potential PET-MAD, first guess at the structure, which DFT may not use (4 atoms): 11 s on 4 vCPUs (Intel Xeon).", "r²SCAN single point, 8 runs: from 5 s (4 atoms, 5×5×5 k-mesh, spin-polarised) to 17 s (8 atoms, 256 k-points, spin-polarised, light settings) on 4 vCPUs (AMD EPYC), summing to 68 s.", "r²SCAN relaxation, 2 runs (4 atoms, 4 steps): 7 s (8×8×8 k-mesh) and 18 s (14×14×14 k-mesh) on 4 vCPUs (AMD EPYC).", "r²SCAN single point with band energies (4 atoms, 9×9×9 k-mesh, bands at 108 k-points): 10 s on 4 vCPUs (AMD EPYC).", "r²SCAN single point with density of states (4 atoms, 12×12×12 k-mesh): 10 s on 4 vCPUs (AMD EPYC).", "r²SCAN+SOC single point with density of states (4 atoms, 12×12×12 k-mesh): 12 s on 16 vCPUs (AMD EPYC).", "Together these used 11 vCPU-minutes."]}}